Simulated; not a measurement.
{"formula": "CaAu2Zn2In", "space_group": "P-3m1", "property": "orbital make-up of the electronic states", "method": {"name": "r²SCAN, with Löwdin's projections of the states", "program": "our DFT code", "known_error": "In our tests on 61 crystals, our DFT code and VASP agreed within 0.05 eV on a centre and 1 point on a share nine times in ten, but another choice of orbitals often changes a share by 10 to 60% of itself, and typically moves a centre by 0.1 eV, or by 0.3 for an early metal's d and 0.7 for a metal's p."}, "notes": ["Our DFT code projects the states on free atoms' orbitals, made orthogonal by Löwdin's method, and our own script averages over energy, so counts and shares are approximate.", "A shell's centre is the mean energy of the middle 80% of its filled states, over all its element's atoms, and its marks are the means around their 10% and 90% points. Its count includes its share of the bonds, so a formally empty shell has one too.", "In our tests against measurement (in arXiv:1505.05245 and arXiv:2007.11150), r²SCAN put the d states of Zn and Cd 1.6 to 3.2 eV too high.", "Energies are from the Fermi level, and states are counted down to −12 eV, or −17 for Zn 3d, In 5s and In 5p. A shell may have gaps between its marks, so its centre is a mean and needn't be a level. Weight in a distant band can pull a mark far out, and the centre too.", "Densities of states are of both spins, and are converged to about 5%, except beside narrow peaks and in dips. Those at the Fermi level are averaged over about 0.1 eV, so beside a steep edge they take in its tail.", "The empty d shell of Ca is projected on for the shares, and not for the counts.", "The d shell of Ca is wide enough to take in part of the neighbours' states, so its weight at the Fermi level can be too high.", "These states are calculated without spin–orbit coupling, which would split Au 5d and In 5p."], "caution": "Some of these results are doubtful; see the notes after them.", "values": {"filled_shells": {"Au 5d": {"electrons_per_atom": 9.7, "centre_eV": -5.02, "lower_mark_eV": -6.4, "upper_mark_eV": -4.1}, "Zn 3d": {"electrons_per_atom": 10.0, "centre_eV": -7.7, "lower_mark_eV": -7.9, "upper_mark_eV": -7.0}, "In 5s": {"electrons_per_atom": 1.6, "centre_eV": -5.79, "lower_mark_eV": -9.2, "upper_mark_eV": -1.6}, "In 5p": {"electrons_per_atom": 3.0, "centre_eV": -3.56, "lower_mark_eV": -7.6, "upper_mark_eV": -0.5}}, "states_at_the_fermi_level_per_eV_per_atom": 0.32, "mean_states_per_eV_per_atom_in_ranges_from_the_fermi_level": {"−1.5 to 0 eV": 0.32, "−0.3 to 0 eV": 0.31, "0 to 0.3 eV": 0.32, "0 to 1.5 eV": 0.36}, "shares_at_the_fermi_level_percent": {"In 5p": 27, "Ca 3d": 20, "Au 5d": 6, "In 5s": 3, "Zn 3d": 1, "the rest": 44}, "states_at_the_fermi_level_per_eV_per_atom_of_its_element": {"Ca 3d": 0.38, "Au 5d": 0.061, "Zn 3d": 0.007, "In 5s": 0.049, "In 5p": 0.5}}, "structure": {"cell": {"a": 4.48, "c": 6.912}, "sites": [["Ca", "1a", 0, 0, 0], ["Au", "2d", "1/3", "2/3", 0.2807], ["Zn", "2d", "1/3", "2/3", 0.7209], ["In", "1b", 0, 0, 0.5]], "relaxed_in": "r²SCAN", "starting_structure": "a calculated one from the Alexandria database"}, "ground_state": {"method": "r²SCAN", "program": "our DFT code", "energy_above_hull_meV_per_atom": 42, "magnetic_order": "none"}, "notes_on_the_results": {"notes": ["Within 1.5 eV of the Fermi level the density of states, per eV and atom and averaged over about 0.1 eV, is highest (0.42) at +1.00 eV. Within 1.5 eV of the Fermi level it is lowest (0.30) at −0.40 eV.", "The rest of the states lies in shells that aren't named, such as most elements' outer s, or in no orbital, as between the atoms. At the Fermi level it is so large that the named shells are a poor description. Most metals' empty p shells aren't projected on, so their neighbours' counts and shares take in part of that weight."]}, "run_times": {"this_property": ["Our DFT code, r²SCAN single point with density of states, 2 runs (6 atoms, 405 k-points, 2,890-point k-mesh for the density of states): 10 to 13 s each on 16 vCPUs (AMD EPYC).", "Of these, the runs added for the analysis of the shells (methods run: r²SCAN) used 2.7 vCPU-minutes.", "Of these, the runs added for the analysis of the Fermi level (methods run: r²SCAN) used 3.5 vCPU-minutes.", "A calculation may also rest on runs that weren't added for it."]}}